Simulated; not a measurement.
{"formula": "YMgZn0.238Al0.762", "space_group": "P-62m", "property": "random alloy", "of": {"alloy": "YMgZn1-xAlx", "x": 0.762}, "method": {"name": "r²SCAN on a special quasirandom cell of 63 atoms, at 0 K and without the entropy of mixing", "program": "The DFT code, and icet 4.0 for the arrangement", "known_error": "We have no test on such alloys, and in our tests on eight alloys of two metals, the mixing energy missed the measured or fitted one by 17 meV per atom on average, and by 48 in Cu–Au."}, "notes": ["Neither end member was found to have moments, and the cell was calculated without spin.", "The distances are means over each shared site's 9 nearest atoms.", "Zn is spread evenly over 2 kinds of site, though real atoms may prefer one.", "The formation energy is relative to hcp Y (ferromagnetic in r²SCAN, unlike the real metal; the moments lower that metal by about 40 meV per Y atom), hcp Mg, fcc Al and hcp Zn."], "values": {"mixing_energy_meV_per_atom": 1.1, "interaction_parameter_eV_per_shared_site": 0.019, "formation_energy_eV_per_atom": -0.352, "density_g_per_cm3": 3.53, "volume_Å3_per_atom": 23.45, "volume_above_vegards_law_percent": -0.2, "mean_nearest_neighbour_distances_Å": {"Y–Zn": 3.12, "Y–Al": 3.15, "Mg–Zn": 2.83, "Mg–Al": 2.87}}, "structure": {"cell": {"a": 7.334, "c": 4.53}, "sites": [["Y", "3f", 0.4277, 0, 0], ["Mg", "3g", 0.7596, 0, 0.5], [{"Zn": 0.238, "Al": 0.762}, "1a", 0, 0, 0], [{"Zn": 0.238, "Al": 0.762}, "2d", "1/3", "2/3", 0.5]], "relaxed_in": "r²SCAN", "starting_structure": "one between the relaxed YMgZn and YMgAl, both begun in the structure of YMgZn, which is a calculated one from the Materials Project"}, "ground_state": {"method": "r²SCAN", "program": "dft", "energy_above_hull_meV_per_atom": 14}, "notes_on_the_results": {"notes": ["Among measured and predicted phases the hull is of Y3Mg3ZnAl2 (P-62m) and YMgAl (P-62m), and lies 13 meV per atom below the end members in this structure, from which the mixing energy is taken.", "The mixing energy takes the end members on the cell's own k-points, and would be 1.5 meV per atom with them on their usual meshes. In our tests on small cells of metals, the k-points left errors of up to 4 meV per atom in the mixing energy.", "The structure is the supercell's average, in YMgZn's symmetry, and the atoms lie up to 0.06 Å from its sites. A learned potential took the relaxation's first steps, and DFT finished it."]}, "run_times": {"this_property": ["r²SCAN single point, 10 runs (9 atoms): from 13 s (225 k-points, light settings) to 32 s (225 k-points, spin-polarised, light settings) on 4 vCPUs (AMD EPYC), summing to 3.2 min.", "r²SCAN single point, 4 runs (18 atoms, spin-polarised, light settings): from 11 s (5×5×5 k-mesh) to 32 s (162 k-points) on 16 vCPUs (AMD EPYC), summing to 86 s.", "r²SCAN relaxation (9 atoms, 225 k-points, 6 steps): 28 s on 4 vCPUs (AMD EPYC).", "r²SCAN relaxation (9 atoms, 588 k-points, 6 steps): 18 s on 16 vCPUs (AMD EPYC).", "r²SCAN single point with band energies (9 atoms, 270 k-points, bands at 120 k-points): 14 s on 16 vCPUs (AMD EPYC).", "The learned potential PET-MAD, first guess at the structure, which DFT may not use (9 atoms): 13 s on 4 vCPUs (AMD EPYC).", "r²SCAN single point, 8 runs (9 atoms): from 9 s (200 k-points, light settings) to 59 s (504 k-points) on 4 vCPUs (AMD EPYC), summing to 3.0 min.", "r²SCAN single point (63 atoms, 72 k-points): 2.2 min on 16 vCPUs (AMD EPYC).", "r²SCAN relaxation, 3 runs (9 atoms): from 9 s (96 k-points, 2 steps) to 18 s (112 k-points, 6 steps) on 4 vCPUs (AMD EPYC), summing to 45 s.", "r²SCAN relaxation (63 atoms, 36 k-points, 4 steps): 2.1 min on 16 vCPUs (AMD EPYC).", "r²SCAN single point with band energies (9 atoms, 243 k-points, bands at 116 k-points): 9 s on 16 vCPUs (AMD EPYC).", "The learned potential PET-MAD, relaxations of the shaken end members, with the choice of their supercell (63 atoms): 24 s on 4 vCPUs (AMD EPYC).", "icet and the learned potential PET-MAD, search for a special quasirandom structure, and its relaxation to start DFT from (63 atoms): 31 s on 4 vCPUs (AMD EPYC).", "Together these used 2.3 vCPU-hours.", "Its runs, timed or not, include those on its pure end members."]}}